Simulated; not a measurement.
{"formula": "GdRhI", "space_group": "P-3m1", "property": "orbital make-up of the electronic states", "method": {"name": "r²SCAN+rVV10, with Löwdin's projections of the states", "program": "our DFT code", "known_error": "In our tests on 61 crystals, our DFT code and VASP agreed within 0.05 eV on a centre and 1 point on a share nine times in ten, but another choice of orbitals often changes a share by 10 to 60% of itself, and typically moves a centre by 0.1 eV, or by 0.3 for an early metal's d and 0.7 for a metal's p."}, "notes": ["Our DFT code projects the states on free atoms' orbitals, made orthogonal by Löwdin's method, and our own script averages over energy, so counts and shares are approximate.", "A shell's centre is the mean energy of the middle 80% of its filled states, over all its element's atoms, and its marks are the means around their 10% and 90% points. Its count includes its share of the bonds, so a formally empty shell has one too.", "r²SCAN puts Gd's filled 4f states about 3 eV too high, and its empty ones too low.", "Energies are from the Fermi level, and states are counted down to −12 eV, or −17 for Gd 5d and I 5p. A shell may have gaps between its marks, so its centre is a mean and needn't be a level. Weight in a distant band can pull a mark far out, and the centre too.", "Densities of states are of both spins, and are converged to about 5%, except beside narrow peaks and in dips. Those at the Fermi level are averaged over about 0.1 eV, so beside a steep edge they take in its tail.", "The rest of the states lies in shells that aren't named, such as most elements' outer s, or in no orbital, as between the atoms. Most metals' empty p shells aren't projected on, so their neighbours' counts and shares take in part of that weight.", "The d shell of Gd is wide enough to take in part of the neighbours' states, so its weight in the filled states and at the Fermi level can be too high.", "These states are calculated without spin–orbit coupling, which would split Gd 4f and I 5p.", "The remaining notes are on the crystal's structure and ground state.", "Without a U, r²SCAN+rVV10 can turn an insulating oxide or halide with moments into a metal."], "caution": "The crystal's structure or ground state is in some doubt; see the notes after the results.", "values": {"filled_shells": {"Gd 5d": {"electrons_per_atom": 1.9, "centre_eV": -2.81, "lower_mark_eV": null, "upper_mark_eV": -0.8}, "Gd 4f": {"electrons_per_atom": 7.1, "centre_eV": -5.43, "lower_mark_eV": -5.5, "upper_mark_eV": -5.4}, "Rh 4d": {"electrons_per_atom": 8.3, "centre_eV": -2.42, "lower_mark_eV": -4.1, "upper_mark_eV": -0.5}, "I 5p": {"electrons_per_atom": 5.3, "centre_eV": -3.53, "lower_mark_eV": -4.6, "upper_mark_eV": -2.3}}, "states_at_the_fermi_level_per_eV_per_atom": 0.11, "mean_states_per_eV_per_atom_in_ranges_from_the_fermi_level": {"−1.5 to 0 eV": 0.75, "−0.3 to 0 eV": 0.46, "0 to 0.3 eV": 0.047, "0 to 1.5 eV": 0.56}, "shares_at_the_fermi_level_percent": {"Rh 4d": 83, "Gd 5d": 8, "I 5p": 3, "Gd 4f": 2, "the rest": 4}, "states_at_the_fermi_level_per_eV_per_atom_of_its_element": {"Gd 5d": 0.027, "Gd 4f": 0.007, "Rh 4d": 0.27, "I 5p": 0.009}}, "structure": {"cell": {"a": 4.27, "c": 11.072}, "sites": [["Gd", "2c", 0, 0, 0.1611], ["Rh", "2d", "1/3", "2/3", 0.0036], ["I", "2d", "1/3", "2/3", 0.6534]], "relaxed_in": "r²SCAN+rVV10", "starting_structure": "a calculated one from the Alexandria database"}, "ground_state": {"method": "r²SCAN+rVV10", "program": "our DFT code", "energy_above_hull_meV_per_atom": 10, "magnetic_order": "antiferromagnetic", "kind_of_order_is_decided_in_this_method": false}, "notes_on_the_results": {"notes": ["Part of Gd 5d lies far down, among the s bands, which pull its lower mark down to −6.2 eV, so that isn't given as a value.", "Within 1.5 eV of the Fermi level the density of states, per eV and atom and averaged over about 0.1 eV, is highest (2.25) at the upper end of that range. Within 1.5 eV of the Fermi level it is lowest (0.045) at +0.15 eV.", "The remaining notes are on the crystal's structure and ground state.", "The magnetic order is undecided, since the lowest states are too close to rank with confidence.", "r²SCAN+rVV10 can choose the wrong magnetic order in a metal."]}, "run_times": {"this_property": ["Our DFT code, r²SCAN+rVV10 single point with density of states (12 atoms, 160 k-points, 810-point k-mesh for the density of states, spin-polarised): 3.2 min on 16 vCPUs (Intel Xeon)."]}}